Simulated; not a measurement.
{"formula": "CdZnS2", "space_group": "Pmc2_1", "property": "band gap under pressure", "method": {"name": "r²SCAN, from cells of slightly less and more volume with the shape and atoms relaxed, at 0 K", "program": "dft", "known_error": "In our tests of r²SCAN on nine mostly stiff crystals without moments, the gap's dE/d ln V was on average 1.0 eV from the measured one and its dE/dP 7 meV per GPa, though a soft crystal's error per GPa can be many times that."}, "notes": ["The remaining notes are on the crystal's structure and ground state.", "The gap in r²SCAN is typically 20 to 30% too narrow, by our tests."], "structure": {"cell": {"a": 3.951, "b": 6.937, "c": 6.517}, "sites": [["Cd", "2a", 0, 0.1717, 0], ["Zn", "2b", 0.5, 0.3381, 0.4962], ["S", "2a", 0, 0.1804, 0.3904], ["S", "2b", 0.5, 0.3532, 0.8548]], "relaxed_in": "r²SCAN", "starting_structure": "a calculated one from the Alexandria database"}, "values": {"gap_slope_with_pressure_meV_per_GPa": 43.6, "gap_slope_with_log_volume_eV": -2.97, "least_direct_gap_slope_with_log_volume_eV": -2.97, "hydrostatic_bulk_modulus_GPa": 68.1}, "measured": ["Measured on Cd0.5Zn0.5S (alloy): pressure slope of the gap 53 meV/GPa."], "ground_state": {"method": "r²SCAN", "program": "dft", "energy_above_hull_meV_per_atom": 13, "band_gap_eV": 2.01, "magnetic_order": "none"}, "notes_on_the_results": {"notes": ["With 2% less and more volume (steps of 0.02 in ln V), and the shape and atoms relaxed, the pressure changes by +1.42 and −1.30 GPa, which is a bulk modulus of 68.1 GPa. Each 1% of volume changes a by 0.39%, b by 0.32% and c by 0.30%.", "The r²SCAN gap changes by +59 meV when squeezed and by −59 meV when stretched, so dE/d ln V is −2.97 eV and dE/dP is 43.6 meV per GPa.", "The gap stays direct, so the least direct gap has nearly the same slope."]}, "run_times": {"this_property": ["r²SCAN relaxation in a fixed cell, 6 runs (8 atoms, 224 k-points): from 14 s (2 steps) to 31 s (5 steps) on 16 vCPUs (AMD EPYC), summing to 2.1 min.", "r²SCAN single point with band energies, 3 runs (8 atoms, 54 k-points, bands at 58 k-points): 15 to 17 s each on 4 vCPUs (AMD EPYC), summing to 49 s.", "Together these used 37 vCPU-minutes."]}}